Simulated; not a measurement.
{"formula": "Y4Ni2SnGe4", "space_group": "C2/m", "property": "Bader charges", "method": {"name": "r²SCAN, with Bader's analysis of the density", "program": "our DFT code", "known_error": "In our tests on over 100 crystals, our DFT code's and VASP's mean charges of an element differed by 0.01 e in the median, and by about 0.3 e at most, in perchlorates, where our DFT code's match a calculation with all the electrons."}, "notes": ["Sites are numbered by element in the order of the structure's list, and are given only where an element's atoms differ by 0.05 e or more.", "A Bader charge is not an oxidation state: in a salt it's usually smaller, and in an alloy it also counts how the atoms share the space.", "Our own script averages the atoms' charges, and gives any maximum of the density on a bond between two like atoms of a non-metal or metalloid to those atoms.", "Electrons between the atoms, as in an electride, count as an atom's unless the density has a maximum there.", "The values leave out spin–orbit coupling."], "structure": {"cell": {"a": 15.47, "b": 4.246, "c": 7.054, "beta": 108.85}, "sites": [["Y", "4i", 0.3457, 0, 0.0611], ["Y", "4i", 0.4092, 0, 0.6138], ["Ni", "4i", 0.2167, 0, 0.6422], ["Sn", "2a", 0, 0, 0], ["Ge", "4i", 0.0665, 0, 0.658], ["Ge", "4i", 0.2083, 0, 0.2781]], "relaxed_in": "r²SCAN", "starting_structure": "a calculated one, made by putting other elements into a structure from the Materials Project or the Crystallography Open Database and relaxing it with the learned potential PET-OMat"}, "values": {"mean_charges_e": {"Y": 1.61, "Ni": -0.58, "Sn": -0.81, "Ge": -1.12}, "charges_of_unlike_sites_e": {"Ge1": -1.18, "Ge2": -1.05}, "mean_basin_volumes_Å3": {"Y": 16.0, "Ni": 15.8, "Sn": 30.6, "Ge": 23.3}}, "ground_state": {"method": "r²SCAN", "program": "our DFT code", "energy_above_hull_meV_per_atom": 0, "magnetic_order": "none"}, "repeats": [{"of": "Bader's analysis", "report": ["The program critic2 divided VASP's r²SCAN density of our DFT code's structure among the atoms by Bader's method.", "Bader charges, in e, as each element's mean: Y +1.60, Ni −0.58, Sn −0.80 and Ge −1.11.", "Where an element's atoms differ, their charges by site are: Ge1 −1.17 and Ge2 −1.05."]}], "run_times": {"this_property": ["Our DFT code, r²SCAN single point with Bader charges (11 atoms, 432 k-points): 27 s on 16 vCPUs (AMD EPYC)."]}}